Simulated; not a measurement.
{"formula": "Cu2MgIn2S5", "space_group": "Cm", "property": "Raman spectrum", "method": {"name": "harmonic modes at Γ, from force constants, Born charges and Raman tensors by perturbation theory in r²SCAN, with Placzek's formula for a powder's areas at 532 nm and 300 K, off resonance", "program": "The DFT code, with our own scripts for the modes, their symmetries and their areas", "known_error": "In our tests on 40 insulators, half of 110 measured Raman lines were met within 1.4%, and nine in ten within 7%."}, "notes": ["Strongest means of largest area. Widths aren't calculated, and a narrow line may stand taller.", "Only a few kinds of bond are examined in naming a mode's motion, so it may also stretch others.", "The remaining notes are on the crystal's structure and ground state.", "r²SCAN puts Cu's and Ag's filled d levels too high, so such a compound's gap is typically 0.6 to 1.1 eV too narrow, and can close."], "caution": "Some of these results are doubtful; see the notes after them.", "structure": {"cell": {"a": 20.493, "b": 3.955, "c": 5.513, "beta": 105.53}, "sites": [["Cu", "2a", 0, 0, 0], ["Cu", "2a", 0.1956, 0, 0.1993], ["Mg", "2a", 0.4039, 0, 0.4137], ["In", "2a", 0.596, 0, 0.6058], ["In", "2a", 0.7974, 0, 0.8161], ["S", "2a", 0.0983, 0, 0.3319], ["S", "2a", 0.2946, 0, 0.5332], ["S", "2a", 0.4984, 0, 0.7833], ["S", "2a", 0.6975, 0, 0.9841], ["S", "2a", 0.904, 0, 0.1547]], "relaxed_in": "r²SCAN", "starting_structure": "a calculated one, made by putting other elements into a structure from the Materials Project or the Crystallography Open Database and relaxing it with the learned potential PET-OMat"}, "values": {"lines_allowed_by_symmetry": 27, "strongest_line_cm-1": null, "strongest_line_percent_of_area": null, "strongest_line_efficiency_1e-9_per_cm_per_sr": null, "total_efficiency_1e-9_per_cm_per_sr": null, "lines": [{"frequency_cm-1": 48, "symmetry": "A″", "area_percent_of_strongest": null, "kinetic_energy_and_motion": "In 62%, S 20%, Cu 16%"}, {"frequency_cm-1": 57, "symmetry": "A″", "area_percent_of_strongest": null, "kinetic_energy_and_motion": "Cu 63%, S 24%"}, {"frequency_cm-1": 67, "symmetry": "A″", "area_percent_of_strongest": null, "kinetic_energy_and_motion": "Cu 48%, In 37%, S 15%"}, {"frequency_cm-1": 73, "symmetry": "A′", "area_percent_of_strongest": null, "kinetic_energy_and_motion": "In 45%, Cu 41%"}, {"frequency_cm-1": 81, "symmetry": "A′", "area_percent_of_strongest": null, "kinetic_energy_and_motion": "Cu 45%, In 40%"}, {"frequency_cm-1": 86, "symmetry": "A′", "area_percent_of_strongest": null, "kinetic_energy_and_motion": "Cu 54%, In 26%"}, {"frequency_cm-1": 91, "symmetry": "A″", "area_percent_of_strongest": null, "kinetic_energy_and_motion": "S 43%, Mg 37%, In 16%"}, {"frequency_cm-1": 93, "symmetry": "A′", "area_percent_of_strongest": null, "kinetic_energy_and_motion": "Cu 68%, In 18%"}, {"frequency_cm-1": 121, "symmetry": "A′", "area_percent_of_strongest": null, "kinetic_energy_and_motion": "In 58%, Cu 28%"}, {"frequency_cm-1": 135, "symmetry": "A′", "area_percent_of_strongest": null, "kinetic_energy_and_motion": "Cu 66%, In 26%"}, {"frequency_cm-1": 166, "symmetry": "A′", "area_percent_of_strongest": null, "kinetic_energy_and_motion": "S 44%, Mg 29%"}, {"frequency_cm-1": 179, "symmetry": "A′", "area_percent_of_strongest": null, "kinetic_energy_and_motion": "S 43%, Mg 25%, Cu 18%; stretches Cu–S"}, {"frequency_cm-1": 230, "symmetry": "A″", "area_percent_of_strongest": null, "kinetic_energy_and_motion": "S 75%, Cu 22%; stretches Cu–S"}, {"frequency_cm-1": 246, "symmetry": "A′", "area_percent_of_strongest": null, "kinetic_energy_and_motion": "S 79%; stretches Cu–S"}, {"frequency_cm-1": 247, "symmetry": "A″", "area_percent_of_strongest": null, "kinetic_energy_and_motion": "S 75%, Cu 23%; stretches Cu–S"}, {"frequency_cm-1": 248, "symmetry": "A′", "area_percent_of_strongest": null, "kinetic_energy_and_motion": "S 92%; stretches Cu–S"}, {"frequency_cm-1": 276, "symmetry": "A′", "area_percent_of_strongest": null, "kinetic_energy_and_motion": "S 85%"}, {"frequency_cm-1": 282, "symmetry": "A″", "area_percent_of_strongest": null, "kinetic_energy_and_motion": "S 85%"}, {"frequency_cm-1": 291, "symmetry": "A′", "area_percent_of_strongest": null, "kinetic_energy_and_motion": "S 81%"}, {"frequency_cm-1": 297, "symmetry": "A′", "area_percent_of_strongest": null, "kinetic_energy_and_motion": "S 99%"}, {"frequency_cm-1": 298, "symmetry": "A″", "area_percent_of_strongest": null, "kinetic_energy_and_motion": "S 86%"}, {"frequency_cm-1": 311, "symmetry": "A′", "area_percent_of_strongest": null, "kinetic_energy_and_motion": "S 69%, Mg 25%"}, {"frequency_cm-1": 323, "symmetry": "A′", "area_percent_of_strongest": null, "kinetic_energy_and_motion": "S 77%"}, {"frequency_cm-1": 330, "symmetry": "A′", "area_percent_of_strongest": null, "kinetic_energy_and_motion": "S 77%"}, {"frequency_cm-1": 337, "symmetry": "A′", "area_percent_of_strongest": null, "kinetic_energy_and_motion": "S 78%"}, {"frequency_cm-1": 347, "symmetry": "A″", "area_percent_of_strongest": null, "kinetic_energy_and_motion": "Mg 53%, S 47%; stretches Mg–S"}, {"frequency_cm-1": 382, "symmetry": "A′", "area_percent_of_strongest": null, "kinetic_energy_and_motion": "Mg 51%, S 48%; stretches Mg–S"}], "optical_modes_by_where_symmetry_allows_them": {"Raman and infrared": "18A′ + 9A″"}, "mean_electronic_permittivity": 7.35}, "ground_state": {"method": "r²SCAN", "program": "dft", "energy_above_hull_meV_per_atom": 23, "magnetic_order": "none"}, "notes_on_the_results": {"notes": ["In r²SCAN the least direct gap is only 0.42 eV, under our limit of 0.7 eV, below which a response of third order depends strongly on the gap, and may not be converged. So the lines' areas are unsettled, and nothing that rests on them counts as a value.", "Its lines under 50 cm⁻¹ aren't counted among the strongest, in the shares or in the efficiencies. They lie close to the laser's own line, and their areas go nearly as the inverse square of an unsure frequency. As calculated, and in percent of the strongest line above 50 cm⁻¹, the area is 2 at 48 cm⁻¹.", "By the unsettled areas, the line of largest area above 50 cm⁻¹, at 297 cm⁻¹ and of symmetry A′, has an efficiency of 8947 × 10⁻⁹ per cm and steradian, and 27% of the area of all the transverse lines above 50 cm⁻¹. Together, they have 33482 × 10⁻⁹ per cm and steradian.", "The line at 330 cm⁻¹ is 67% as strong as the strongest, so the calculation's error could make them change places.", "A spectrum might not resolve the strongest and the line at 297.6 cm⁻¹. As one line, they would have an efficiency of 10961 × 10⁻⁹ per cm and steradian, but only vibrations that symmetry makes equal count as one line here.", "In the vibration at 297 cm⁻¹, with the largest move of an atom taken as 0.1 Å, the first-order changes of length include −0.01 to +0.06 Å for Cu–S (2.30 to 2.35 Å long, and changing most at 2.35), +0.03 to +0.04 Å for Mg–S (2.41 to 2.50 Å long, and changing most at 2.50) and −0.07 to −0.02 Å for In–S (2.45 to 2.52 Å long, and changing most at 2.52).", "For the three strongest lines above 50 cm⁻¹ by the unsettled areas, the sites with at least 15% of the kinetic energy are: S2 (39%) and S4 (35%) in the A′ line at 297 cm⁻¹; S3 (35%) and S5 (18%) in the A′ line at 330 cm⁻¹; S1 (64%) in the A′ line at 246 cm⁻¹. An element's sites are numbered in the structure's order.", "With a least direct gap of only 0.42 eV in r²SCAN, the Raman strengths are rough, and in our test a gap of 1.2 eV gave ZnO the wrong strongest line. They grow fast as a gap narrows, so any error in the gap shows in them, and a laser of 2.33 eV that is near the real gap, or above it, gives other strengths, by resonance.", "Polar modes are given at their transverse frequencies, with only the Raman area that is scattered within about 15 cm⁻¹ of those. Their longitudinal and oblique waves scatter at other frequencies, up to 397 cm⁻¹, and are left out of the lines, the total and the shares.", "A separate calculation of its harmonic spectrum, by frozen waves, found no imaginary mode at its own wavevectors."]}, "run_times": {"this_property": ["r²SCAN DFPT Γ-point phonons, permittivity and Born charges with their ground state (10 atoms, 192 k-points, further k-points of its own for the field's response): 2.2 min on 16 vCPUs (AMD EPYC).", "r²SCAN DFPT Raman tensors and χ⁽²⁾ with their ground state (10 atoms, 48 k-points, 384-point k-mesh for the density and further k-points of its own for the field's response): 11 min on 16 vCPUs (AMD EPYC).", "Together these used 3.5 vCPU-hours."]}}